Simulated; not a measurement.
{"formula": "VNiPt2", "space_group": "I4/mmm", "property": "orbital make-up of the electronic states", "method": {"name": "r²SCAN, with Löwdin's projections of the states", "program": "our DFT code", "known_error": "In our tests on 61 crystals, our DFT code and VASP agreed within 0.05 eV on a centre and 1 point on a share nine times in ten, but another choice of orbitals often changes a share by 10 to 60% of itself, and typically moves a centre by 0.1 eV, or by 0.3 for an early metal's d and 0.7 for a metal's p."}, "notes": ["Our DFT code projects the states on free atoms' orbitals, made orthogonal by Löwdin's method, and our own script averages over energy, so counts and shares are approximate.", "A shell's centre is the mean energy of the middle 80% of its filled states, over all its element's atoms, and its marks are the means around their 10% and 90% points. Its count includes its share of the bonds, so a formally empty shell has one too.", "Energies are from the Fermi level, and states are counted down to −12 eV, or −17 for V 3d. A shell may have gaps between its marks, so its centre is a mean and needn't be a level. Weight in a distant band can pull a mark far out, and the centre too.", "Densities of states are of both spins, and are converged to about 5%, except beside narrow peaks and in dips. Those at the Fermi level are averaged over about 0.1 eV, so beside a steep edge they take in its tail.", "The rest of the states lies in shells that aren't named, such as most elements' outer s, or in no orbital, as between the atoms. Most metals' empty p shells aren't projected on, so their neighbours' counts and shares take in part of that weight.", "These states are calculated without spin–orbit coupling, which would split Pt 5d.", "The remaining notes are on the crystal's structure and ground state.", "r²SCAN can give a metal moments that are too large, or that the real one lacks, and can choose the wrong order."], "structure": {"cell": {"a": 3.806, "c": 7.453}, "sites": [["V", "2a", 0, 0, 0], ["Ni", "2b", 0, 0, 0.5], ["Pt", "4d", 0, 0.5, 0.25]], "relaxed_in": "r²SCAN", "starting_structure": "a calculated one from the Open Quantum Materials Database"}, "values": {"filled_shells": {"V 3d": {"electrons_per_atom": 3.8, "centre_eV": -2.38, "lower_mark_eV": -5.6, "upper_mark_eV": -0.4}, "Ni 3d": {"electrons_per_atom": 8.8, "centre_eV": -1.64, "lower_mark_eV": -3.9, "upper_mark_eV": -0.5}, "Pt 5d": {"electrons_per_atom": 8.9, "centre_eV": -4.18, "lower_mark_eV": -6.2, "upper_mark_eV": -1.5}}, "states_at_the_fermi_level_per_eV_per_atom": 0.79, "mean_states_per_eV_per_atom_in_ranges_from_the_fermi_level": {"−1.5 to 0 eV": 1.32, "−0.3 to 0 eV": 0.93, "0 to 0.3 eV": 0.66, "0 to 1.5 eV": 0.99}, "shares_at_the_fermi_level_percent": {"V 3d": 41, "Ni 3d": 29, "Pt 5d": 23, "the rest": 7}, "states_at_the_fermi_level_per_eV_per_atom_of_its_element": {"V 3d": 1.3, "Ni 3d": 0.9, "Pt 5d": 0.37}}, "ground_state": {"method": "r²SCAN", "program": "our DFT code", "energy_above_hull_meV_per_atom": 0, "magnetic_order": "antiferromagnetic"}, "notes_on_the_results": {"notes": ["Within 1.5 eV of the Fermi level the density of states, per eV and atom and averaged over about 0.1 eV, is highest (1.81) at the lower end of that range. Within 1.5 eV of the Fermi level it is lowest (0.61) at +0.25 eV."]}, "run_times": {"this_property": ["Our DFT code, r²SCAN single point with density of states (8 atoms, 448 k-points, 2,700-point k-mesh for the density of states, spin-polarised): 68 s on 16 vCPUs (Intel Xeon)."]}}